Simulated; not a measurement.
{"formula": "Y6In3Al", "space_group": "P2_1/m", "property": "relaxed structure and formation energy", "method": {"name": "r²SCAN", "program": "dft", "known_error": "On alloys and other crystals with few anions or none in our tests, it missed measured formation enthalpies by 0.05 eV per atom and volumes by 1.5% on average. Its competing phases and elements may have used any of our builds. Put on one zero, their energies agreed within 0.13 meV per atom in nine of ten, but about one magnetic run in fifty ended in another state."}, "notes": ["A learned potential took the relaxation's first steps, and DFT finished it. No distortion of lower symmetry was looked for, except any that an order of spins or orbitals brings, so the crystal may be unstable against one.", "The hull is built from a list of measured and predicted phases of these elements, in the same method. Most of those were relaxed by a learned potential and then loosely by DFT, which in a few left the potential's cell as it was.", "In our tests the cohesive energies of 22 transition metals missed by 0.4 eV per atom on average, and a compound carries its elements' errors in proportion.", "The states at the Fermi level are averaged over about 0.1 eV.", "A label such as Y1 counts that element's sites, in the structure's order.", "The formation energy is relative to hcp Y (ferromagnetic in r²SCAN, unlike the real metal; the moments lower that metal by about 40 meV per Y atom), tetragonal In and fcc Al.", "Our list of phases has no other structure of this formula, so none was compared."], "caution": "Some of these results are doubtful; see the notes after them.", "values": {"formation_energy_eV_per_atom": -0.462, "energy_above_hull_meV_per_atom": 83, "cohesive_energy_eV_per_atom": 4.01, "band_gap_eV": 0.0, "states_at_fermi_level_per_eV_per_atom": 0.55, "unenhanced_sommerfeld_coefficient_mJ_per_K2_per_mol_of_atoms": 1.28, "density_g_per_cm3": 5.53, "volume_Å3_per_atom": 27.16, "magnetic_order": "antiferromagnetic", "kind_of_order_is_decided_in_this_method": false, "net_moment_μB_per_formula_unit": 0.0, "dimensions_of_bonding": 3, "is_polar": false, "nearest_neighbours_Å": {"Y–Al": 3.03, "Y–In": 3.07}, "neighbours": {"Y1": "7 In at 3.15 to 3.59 Å and 5 Y at 3.47 to 3.77 Å", "Y2": "4 In (1 at 3.15, 1 at 3.36 and 2 at 3.44 Å), 3 Al at 3.22 Å and 6 Y at 3.59 to 3.66 Å", "Y3": "4 In (2 at 3.32, 1 at 3.46 and 1 at 3.74 Å), 8 Y at 3.34 to 3.66 Å and 2 Al at 3.92 Å", "Y4": "1 Al at 3.04 Å, 4 In (1 at 3.07, 2 at 3.20 and 1 at 3.48 Å) and 6 Y at 3.34 to 3.60 Å", "Y5": "3 Al at 3.19 Å, 4 In (1 at 3.30, 2 at 3.38 and 1 at 3.94 Å) and 7 Y at 3.55 to 3.77 Å", "Y6": "1 Al at 3.03 Å, 5 In at 3.11 to 3.28 Å and 4 Y (2 at 3.45 and 2 at 3.61 Å)", "In1": "8 Y at 3.07 to 3.40 Å and 3 In (2 at 3.54 and 1 at 3.68 Å)", "In2": "11 Y at 3.20 to 3.94 Å and 1 In at 3.68 Å", "In3": "9 Y at 3.11 to 3.74 Å and 2 In at 3.54 Å", "Al": "10 Y (8 at 3.03 to 3.22 and 2 at 3.92 Å), 1 In at 3.89 Å and 2 Al at 3.90 Å"}, "lowest_mixture_of_other_formulas": [{"formula": "Y3In2", "space_group": "I4/mcm", "share_of_atoms": 0.714, "formation_energy_eV_per_atom": -0.592, "structure_is_by_analogy": true}, {"formula": "Y12InAl7", "space_group": "I4/mcm", "share_of_atoms": 0.286, "formation_energy_eV_per_atom": -0.431, "structure_is_by_analogy": true}], "energy_above_that_mixture_meV_per_atom": 83}, "structure": {"cell": {"a": 9.294, "b": 5.276, "c": 11.594, "beta": 107.18}, "sites": [["Y", "2e", 0.0357, 0.25, 0.41], ["Y", "2e", 0.2631, 0.25, -0.002], ["Y", "2e", 0.3661, 0.25, 0.3276], ["Y", "2e", 0.3966, 0.25, 0.6221], ["Y", "2e", 0.6509, 0.25, 0.1808], ["Y", "2e", 0.8404, 0.25, 0.8291], ["In", "2e", 0.1202, 0.25, 0.7158], ["In", "2e", 0.723, 0.25, 0.5329], ["In", "2e", 0.9742, 0.25, 0.1166], ["Al", "2e", 0.5471, 0.25, 0.8929]], "relaxed_in": "r²SCAN", "before_relaxation": {"source": "a calculated one from the Alexandria database", "space_group": "P2_1/m", "cell": {"a": 9.255, "b": 5.304, "c": 11.646, "beta": 107.69}, "sites": [["Y", "2e", 0.0338, 0.25, 0.411], ["Y", "2e", 0.2638, 0.25, 0.0006], ["Y", "2e", 0.3642, 0.25, 0.3294], ["Y", "2e", 0.3994, 0.25, 0.6238], ["Y", "2e", 0.6503, 0.25, 0.1805], ["Y", "2e", 0.8372, 0.25, 0.8301], ["In", "2e", 0.1199, 0.25, 0.7169], ["In", "2e", 0.724, 0.25, 0.5313], ["In", "2e", 0.9745, 0.25, 0.1183], ["Al", "2e", 0.5447, 0.25, 0.8957]]}}, "notes_on_the_results": {"notes": ["The magnetic order is undecided, since the lowest states are too close to rank with confidence. DFT often gives a metal weak moments that the real one lacks, so this one's may not be real."]}, "run_times": {"relaxation_and_ground_state": ["The learned potential PET-MAD, first guess at the structure, which DFT may not use (20 atoms): 11 s on 4 vCPUs (AMD EPYC).", "r²SCAN single point (20 atoms, 18 k-points, spin-polarised): 88 s on 4 vCPUs (Intel Xeon).", "r²SCAN single point, 29 runs: from 10 s (20 atoms, 60 k-points, light settings) to 4.7 min (40 atoms, 36 k-points, spin-polarised, light settings) on 16 vCPUs, summing to 54 min.", "r²SCAN relaxation (20 atoms, 72 k-points, spin-polarised, 7 steps): 2.3 min on 16 vCPUs (Intel Xeon).", "r²SCAN single point, 12 runs (spin-polarised, light settings): from 3.2 min to 12 min (both of those: 40 atoms, 36 k-points) on 16 vCPUs (Intel Xeon), summing to 75 min.", "r²SCAN single point with band energies (40 atoms, 96 k-points, bands at 83 k-points, spin-polarised): 6.4 min on 16 vCPUs (Intel Xeon).", "Together these used 37 vCPU-hours."]}}